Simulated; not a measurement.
{"material": "Ir(111) on Pd₂Si(11−21) (Fe₂P structure)", "family": "metal films on silicides and a germanide", "design": {"metal": "Ir(111)", "substrate": "Pd2Si(11-21)"}, "interface": "Ir(111) on Pd₂Si(11−21) (Fe₂P structure)", "metal_structure": "fcc", "model": "A clean film on a clean face, at 0 K. It is strained to a common cell with at least six of its atoms to a layer, and never to a smaller one or a multiple of that, even where the two lattices match, so it usually meets the face at many different sites. The work of adhesion is the work to part them, or twice the metal's surface energy if that is less. The contact angle follows from it by the Young–Dupré equation.", "method": "r²SCAN+rVV10 with PAW at 450 eV, in the DFT code. The learned potential PET-MAD searched for the face's reconstruction and the film's placing, and DFT relaxed the lowest that it found, with the ceramic's lower half held and the film's outer layers rigid. There is no dipole correction. Each material's crystal and surface energy, and an insulator's band edges, were calculated once beforehand, and aren't among this design's timed runs.", "check_against_measurements": {"summary": "No measurement of wetting was found for these crystals, so the values are unchecked. On insulating oxides and halides, the same method's changes were 0.73 J/m² off, against 0.84 for predicting none.", "properties": {}}, "work_of_adhesion_J_per_m2": 4.15, "work_to_part_J_per_m2": 4.15, "work_to_part_before_sides_relax_J_per_m2": 4.68, "work_to_part_by_PET_MAD_J_per_m2": 3.5, "given_back_as_sides_relax_J_per_m2": {"film": 0.09, "ceramic": 0.43}, "contact_angle_degrees": 65, "metal_surface_energy_J_per_m2": 2.91, "ceramic_surface_energy_mean_of_both_faces_J_per_m2": 1.76, "first_layer_above_highest_ceramic_atom_angstrom": 1.86, "first_layer_to_nearest_ceramic_atom": {"Ir–Si": {"least_angstrom": 2.36, "mean_angstrom": 2.54, "film_atoms": 8, "film_atoms_near_the_least": 6, "near_means_within_angstrom": 0.35}, "Ir–Pd": {"least_angstrom": 2.76, "mean_angstrom": 2.83, "film_atoms": 8, "film_atoms_near_the_least": 8, "near_means_within_angstrom": 0.35}}, "in_the_top_angstrom_of_a_cell_of_the_bare_face": "3 Si and 6 Pd", "area_angstrom2": 53.1, "film_principal_strains": [0.0318, 0.0109], "angle_as_laid_between_film_shortest_in_plane_bond_and_face_shortest_repeat_degrees": 19.2, "k_mesh": [4, 4, 1], "crystals": ["Pd₂Si is indexed in P-62m, with a = 6.460 Å, c = 3.479 Å, as DFT relaxed it. It started from the Crystallography Open Database's entry 9017376, which PET-MAD relaxed first."], "structure_relaxed_by_PET_MAD": {"cell_angstrom": [[-1.195, 7.239, 0.0], [-7.337, 0.0, 0.0], [0.0, 0.0, 27.634]], "elements": ["Si", "Pd", "Pd", "Pd", "Pd", "Pd", "Pd", "Si", "Si", "Si", "Pd", "Pd", "Pd", "Pd", "Pd", "Pd", "Si", "Si", "Si", "Pd", "Pd", "Pd", "Pd", "Pd", "Pd", "Si", "Si", "Si", "Pd", "Pd", "Pd", "Pd", "Pd", "Pd", "Si", "Si", "Ir", "Ir", "Ir", "Ir", "Ir", "Ir", "Ir", "Ir", "Ir", "Ir", "Ir", "Ir", "Ir", "Ir", "Ir", "Ir", "Ir", "Ir", "Ir", "Ir", "Ir", "Ir", "Ir", "Ir", "Ir", "Ir", "Ir", "Ir", "Ir", "Ir", "Ir", "Ir"], "positions_angstrom": [[-2.716, 5.429, 5.525], [-1.208, 7.215, 5.5], [-5.595, 2.074, 5.972], [-5.034, 4.941, 5.963], [-2.824, 3.063, 5.966], [-2.591, 0.247, 6.527], [-7.85, 4.726, 6.533], [-0.731, 2.037, 6.469], [-6.381, 6.849, 6.421], [-4.485, 3.353, 7.716], [-2.925, 5.198, 7.933], [-7.305, 0.107, 8.315], [-6.812, 2.895, 8.343], [-4.584, 0.98, 8.31], [-2.254, 2.586, 8.727], [-5.613, 5.437, 8.727], [-3.669, 7.206, 8.978], [-0.825, 4.793, 8.978], [-6.192, 1.347, 10.143], [-4.579, 3.238, 10.2], [-2.797, 5.366, 10.703], [-1.174, 0.911, 10.731], [-7.456, 6.23, 10.716], [-7.256, 3.442, 11.143], [-3.956, 0.615, 11.114], [-5.214, 5.318, 11.248], [-2.421, 2.976, 11.246], [-1.574, 6.8, 13.596], [-6.342, 1.166, 12.6], [-4.478, 3.386, 13.042], [-3.894, 6.241, 13.146], [-1.746, 4.417, 13.147], [-6.554, 5.571, 13.239], [-1.987, 1.686, 13.24], [-7.009, 3.146, 13.703], [-4.288, 0.837, 13.7], [-5.814, 3.996, 15.541], [-8.019, 5.716, 15.56], [-3.27, 4.803, 15.555], [-7.512, 8.453, 15.419], [-10.13, 7.506, 15.559], [-5.35, 6.606, 15.56], [-9.685, 10.284, 15.559], [-4.849, 9.403, 15.538], [-4.279, 3.612, 17.777], [-6.416, 5.439, 17.783], [-9.016, 4.526, 17.768], [-5.935, 8.153, 17.737], [-8.532, 7.248, 17.744], [-3.802, 6.328, 17.768], [-8.061, 9.957, 17.737], [-10.662, 9.042, 17.782], [-2.699, 3.314, 19.92], [-4.832, 5.124, 19.92], [-7.434, 4.219, 19.92], [-4.363, 7.839, 19.92], [-6.965, 6.934, 19.92], [-9.567, 6.029, 19.92], [-6.496, 9.648, 19.92], [-9.098, 8.744, 19.92], [-5.856, 3.917, 22.134], [-7.989, 5.727, 22.134], [-3.254, 4.822, 22.134], [-7.52, 8.442, 22.134], [-10.122, 7.537, 22.134], [-5.387, 6.632, 22.134], [-9.653, 10.252, 22.134], [-4.918, 9.347, 22.134]]}, "structure_relaxed_by_DFT": {"cell_angstrom": [[-1.195, 7.239, 0.0], [-7.337, 0.0, 0.0], [0.0, 0.0, 27.634]], "elements": ["Si", "Pd", "Pd", "Pd", "Pd", "Pd", "Pd", "Si", "Si", "Si", "Pd", "Pd", "Pd", "Pd", "Pd", "Pd", "Si", "Si", "Si", "Pd", "Pd", "Pd", "Pd", "Pd", "Pd", "Si", "Si", "Si", "Pd", "Pd", "Pd", "Pd", "Pd", "Pd", "Si", "Si", "Ir", "Ir", "Ir", "Ir", "Ir", "Ir", "Ir", "Ir", "Ir", "Ir", "Ir", "Ir", "Ir", "Ir", "Ir", "Ir", "Ir", "Ir", "Ir", "Ir", "Ir", "Ir", "Ir", "Ir", "Ir", "Ir", "Ir", "Ir", "Ir", "Ir", "Ir", "Ir"], "positions_angstrom": [[-2.716, 5.429, 5.525], [-1.208, 7.215, 5.5], [-5.595, 2.074, 5.972], [-5.034, 4.941, 5.963], [-2.824, 3.063, 5.966], [-2.591, 0.247, 6.527], [-7.85, 4.726, 6.533], [-0.731, 2.037, 6.469], [-6.381, 6.849, 6.421], [-4.485, 3.353, 7.716], [-2.925, 5.198, 7.933], [-7.305, 0.107, 8.315], [-6.812, 2.895, 8.343], [-4.584, 0.98, 8.31], [-2.254, 2.586, 8.727], [-5.613, 5.437, 8.727], [-3.669, 7.206, 8.978], [-0.825, 4.793, 8.978], [-6.194, 1.343, 10.131], [-4.586, 3.228, 10.182], [-2.804, 5.369, 10.7], [-1.169, 0.908, 10.713], [-7.468, 6.233, 10.701], [-7.266, 3.449, 11.138], [-3.951, 0.6, 11.112], [-5.217, 5.31, 11.217], [-2.428, 2.98, 11.213], [-1.567, 6.812, 13.556], [-6.329, 1.184, 12.562], [-4.451, 3.414, 12.998], [-3.886, 6.254, 13.118], [-1.734, 4.432, 13.114], [-6.546, 5.606, 13.187], [-1.952, 1.701, 13.185], [-7.0, 3.176, 13.639], [-4.258, 0.854, 13.633], [-5.805, 3.998, 15.498], [-8.004, 5.722, 15.523], [-3.256, 4.82, 15.495], [-7.506, 8.459, 15.387], [-10.125, 7.522, 15.523], [-5.353, 6.617, 15.52], [-9.675, 10.283, 15.519], [-4.848, 9.41, 15.497], [-4.278, 3.615, 17.696], [-6.425, 5.444, 17.71], [-9.02, 4.526, 17.698], [-5.94, 8.152, 17.674], [-8.529, 7.253, 17.688], [-3.802, 6.325, 17.698], [-8.063, 9.954, 17.674], [-10.657, 9.034, 17.71], [-2.703, 3.31, 19.84], [-4.836, 5.119, 19.84], [-7.438, 4.214, 19.84], [-4.367, 7.834, 19.84], [-6.969, 6.929, 19.84], [-9.571, 6.024, 19.84], [-6.5, 9.644, 19.84], [-9.102, 8.739, 19.84], [-5.86, 3.913, 22.053], [-7.993, 5.723, 22.053], [-3.258, 4.818, 22.053], [-7.524, 8.437, 22.053], [-10.126, 7.532, 22.053], [-5.391, 6.628, 22.053], [-9.657, 10.247, 22.053], [-4.922, 9.342, 22.053]]}, "notes_on_the_results": {"warnings": ["The ceramic itself would cleave for less than the work of adhesion, at 3.51 J/m²."]}, "run_times": ["search of a film's placings with PET-MAD (68 atoms): 93 s on 16 vCPUs (AMD EPYC).", "r²SCAN+rVV10 relaxation of a slab, 5 runs (32 to 68 atoms): 18 to 414 s each on 16 vCPUs (AMD EPYC, Intel Xeon)."]}